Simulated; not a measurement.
{"title": "Co-reactant's ligand exchange, on β-Si₃N₄(0001) with 6.0 NH₂ and 6.0 NH per nm²: first AlEt₃ monomer binds at N–H and loses Et as C₂H₆; and in this step N₂H₄ replaces the grafted group's Et with NHNH₂, releasing C₂H₆", "sort": "co-reactant's ligand exchange", "process": "Steps of this sort occur in a co-reactant's half-cycle of atomic layer deposition. These molecules and this surface are one of many combinations that were calculated for comparison, and need not be a working process.", "equation": "N–AlEt₂* + N₂H₄ → N–AlEt(NHNH₂)* + C₂H₆", "notation": "A star marks what is bound to the surface. The atoms before a grafted atom count the surface's hydrogens that its ligands have taken, and it may be bonded to more. Et is ethyl.", "surface": "β-Si₃N₄(0001) with 6.0 NH₂ and 6.0 NH per nm², carrying the product of N–H* + AlEt₃ → N–AlEt₂* + C₂H₆. Its Al atom is bonded to one N and two NH₂ of the face's own", "molecules": ["AlEt₃, triethylaluminium", "N₂H₄, hydrazine", "C₂H₆, ethane"], "series": [{"series": "on several surfaces: first AlEt₃ monomer binds at X–H and loses Et as C₂H₆; and in this step N₂H₄ replaces the grafted group's Et with NHNH₂, releasing C₂H₆", "what_changes": "the surface", "here": "β-Si₃N₄(0001) with 6.0 NH₂ and 6.0 NH per nm²"}, {"series": "on β-Si₃N₄(0001) with 6.0 NH₂ and 6.0 NH per nm²: first MEt₃ binds at N–H and loses Et as C₂H₆; and in this step N₂H₄ replaces the grafted group's Et with NHNH₂, releasing C₂H₆", "what_changes": "the central atom M", "here": "Al"}, {"series": "on β-Si₃N₄(0001) with 6.0 NH₂ and 6.0 NH per nm²: first AlL₃ binds at N–H and loses L as HL; and in this step N₂H₄ replaces the grafted group's L with NHNH₂, releasing HL", "what_changes": "the ligand L", "here": "Et"}, {"series": "on β-Si₃N₄(0001) with 6.0 NH₂ and 6.0 NH per nm²: first AlEt₃ monomer binds at N–H and loses Et as C₂H₆; and in this step HY replaces the grafted group's Et with Y, releasing C₂H₆", "what_changes": "the molecule HY", "here": "N₂H₄"}], "method": {"slab": "The slab was cut from the bulk crystal, with five atomic planes. Its lowest layers are held at the bulk's places, and their cut bonds are capped with H. Its top was annealed with the learned potential PET-MAD-S 1.6, and r²SCAN+rVV10 then chose among several forms. The cell has r²SCAN+rVV10's own lattice constants. The crystal's own narrow channels run straight through the slab, to its held back. For this record DFT relaxed all but the 60 held atoms of the slab's 173 (AlSi₄₅C₄H₅₄N₆₉), in a periodic cell of 13.16 by 13.16 Å at 120° (1.50 nm²) that is 25 Å high. Any DFT that went into making the slab beforehand, as for its lattice constants, was done in our DFT code, another plane-wave PAW code.", "dft": "Plane-wave PAW DFT in VASP 6.6.1, with a cutoff of 500 eV, the Γ point alone, Gaussian smearing of 0.01 eV and a dipole correction. Each gas is one molecule in a box, at the same cutoff. The PAW datasets are VASP's Al, C_GW_new, H_GW, N_GW_new and Si, whose projectors are applied in real space on slabs. Structures were converged on r²SCAN+rVV10's own forces, to 0.03 eV/Å unless a doubt says otherwise, by our optimiser, in which a learned potential only chooses the next point. Each energy is then a single point from a fresh start, with its total moment held at a whole number. Where a closed shell on a slab had orbitals that polarise easily, or a narrow gap, a start with opposed moments was tried too, and a triplet if that won, if the gap was narrow or, in r²SCAN+rVV10, if one atom had filled and empty levels close together. A molecule with a small gap was tried at other total moments. Other methods began from r²SCAN+rVV10's moments, and on a slab kept an open shell's total. The lowest state is given, and that search can miss a lower one. The values in HSE06-D3(BJ), rev-vdW-DF2 and RPBE are such single points on r²SCAN+rVV10's structures, and not those methods' own minima or saddles. RPBE has no dispersion term, so can put a state that dispersion binds, as it does a large adsorbed molecule, far too high. Short launches in RPBE start each run, seed its spins, and print the charges of r²SCAN+rVV10's orbitals, which they then hold still. Their energies and forces, of which VASP can warn, aren't used.", "search": "Paths were searched with the potential PET-MAD (PET-MAD-S 1.6, learned from r²SCAN without spin), with D3(BJ) added. From 7 choices of reacting atoms it relaxed 223 poses with the bonds half made, tried to climb from 32 of them to saddles, and drove the bonds from 20 other starts, and found 27 paths, repeats included. The choices were of these sorts: at the grafted Al, with the molecule's hydrogen going straight to the Et; at the grafted Al, with the molecule's proton passed on by an NH₂ bonded to one Si; at the grafted Al, with the molecule's proton passed on by an NH₂ bonded to one Al and one Si; at the grafted Al, with the molecule's proton passed on by an NH bonded to two Si. A second learned potential made 179 further searches for saddles and relaxed 200 poses of the adsorbed gas. The path that is given began as the second potential's proposal. 6 of the lowest paths were then tried in DFT. The record gives one that runs downhill from the gas if there is one, and otherwise the lowest, preferring those without side reactions. Each saddle has a negative curvature in DFT, and was followed down on both sides. A lower path, or another reaction altogether, may exist. Any barrier between the gas and the path's start wasn't searched for in DFT.", "zero_point_terms": "They are harmonic, from the vibrations of 13 atoms at and around the reacting bonds, with all the others held. Each is for r²SCAN+rVV10's own states, and needn't suit a method whose value is between others. None is given for a value whose free molecule isn't wholly among those atoms. DFT's are from central differences of 0.03 Å, which soften the turning of an X–H, so that a free H₂'s or HF's reads up to about 200i cm⁻¹. "}, "known_errors": ["This sort of step missed our check against measurements. Against 4 measured apparent activation energies, of silanes with silica's OH and of water with Al–CH₃, with zero-point terms added, r²SCAN+rVV10 was off by 0.27 eV on average (31% of their mean size), and too low in 2. On the same structures the error was 0.26 eV (30%) in HSE06-D3(BJ), 0.28 eV (33%) in rev-vdW-DF2, 0.48 eV (56%) in RPBE. Of 5 differences over 0.3 eV between those cases, r²SCAN+rVV10 had the right sign in 3, and was off by 0.45 eV (55%) on average. One reference was measured in supercritical CO₂, and one is our slope through two measured rates. No barrier of a metal precursor, or on a nitride, was checked. As a rough test of energies, one molecule's ligand exchanges in r²SCAN+rVV10 released this share of a whole cycle's measured heat, which includes the film's condensation: 72% for Al₂O₃. These checks, and any counts of repeated searches, are from calculations in our DFT code, another code. On our DFT code's structures for 81 cases, VASP's barriers and energies differed from that code's by a mean 0.016 eV in r²SCAN+rVV10 (1.4% of their mean size), by 0.009 eV or less in HSE06-D3(BJ) and RPBE (under 1%), and by 0.031 eV in rev-vdW-DF2 (3%). In the 38 quickest of 64 cases that were repeated whole, r²SCAN+rVV10's values differed by a median 0.013 eV (1%). But three of those searches ended with another path or site, and had values up to fourfold, or 1.5 eV, apart.", "In 97 random steps of this kind, searched with one potential, a second search with twice the tries found a path more than 0.1 eV lower, or one with no barrier, in 16, where barriers averaged 0.9 eV. Three slower ones hadn't ended, and neither search can find a mechanism that wasn't among its routes.", "In our DFT code, a finer k-mesh moved barriers and reaction energies by under 0.01 eV on average (under 1%), and by 0.17 eV at most.", "Energies are electronic ones, extrapolated to no smearing, with no zero-point, thermal or entropy terms and no spin–orbit coupling. They hold for this slab and coverage, and the slab's size wasn't varied for this case."], "doubts": ["Some of these results are doubtful; see the notes after them."], "reacting_bonds": {"site_and_mechanism": "at the grafted Al, with the molecule's hydrogen going straight to the Et", "bonds_to_form": ["H176–C161", "Al159–N174"], "bonds_to_break": ["N174–H176", "Al159–C161"]}, "outcome": "One saddle was found on the path.", "values": [{"quantity": "barrier", "definition": "The energy of the saddle less that of the adsorbed complex. The path itself starts 0.86 eV above the latter, and no barrier between those two was calculated.", "eV": {"r²SCAN+rVV10": 1.49, "HSE06-D3(BJ)": 1.5, "rev-vdW-DF2": 1.45, "RPBE": 1.45}, "agreement": "The slab's 3 methods with dispersion span 0.05 eV, or 3% of r²SCAN+rVV10's value.", "zero_point_term_to_add_eV": {"r²SCAN+rVV10": -0.07}}, {"quantity": "saddle's energy from the gas", "definition": "The energy of the saddle less that of the reactants apart. It's negative where the saddle lies below the gas's level.", "eV": {"r²SCAN+rVV10": 0.93, "HSE06-D3(BJ)": 0.99, "rev-vdW-DF2": 0.95, "RPBE": 1.4}, "agreement": "The slab's 3 methods with dispersion agree on the sign, and span 0.06 eV, or 6% of r²SCAN+rVV10's value. RPBE, without dispersion, has the same sign as r²SCAN+rVV10."}, {"quantity": "reverse barrier", "definition": "The energy of the saddle less that of the path's end.", "eV": {"r²SCAN+rVV10": 2.14, "HSE06-D3(BJ)": 2.11, "rev-vdW-DF2": 2.09, "RPBE": 2.23}, "agreement": "The slab's 3 methods with dispersion span 0.05 eV, or 2% of r²SCAN+rVV10's value.", "zero_point_term_to_add_eV": {"r²SCAN+rVV10": -0.06}}, {"quantity": "adsorption energy", "definition": "The energy of the adsorbed complex less that of the reactants apart. It's negative where the gas binds, before it reacts. Only places near the reacting sites were searched.", "eV": {"r²SCAN+rVV10": -0.56, "HSE06-D3(BJ)": -0.51, "rev-vdW-DF2": -0.49, "RPBE": -0.05}, "agreement": "The slab's 3 methods with dispersion agree on the sign, and span 0.07 eV, or 13% of r²SCAN+rVV10's value. RPBE, without dispersion, has the same sign as r²SCAN+rVV10."}, {"quantity": "reaction energy", "definition": "The energy of the products apart less that of the reactants apart. It's negative where the step releases energy. The surface after was relaxed from this path's end, and may not be in its lowest form.", "eV": {"r²SCAN+rVV10": -0.95, "HSE06-D3(BJ)": -0.87, "rev-vdW-DF2": -0.91, "RPBE": -0.98}, "agreement": "The slab's 3 methods with dispersion agree on the sign, and span 0.08 eV, or 8% of r²SCAN+rVV10's value. RPBE, without dispersion, has the same sign as r²SCAN+rVV10."}, {"quantity": "reaction energy to the lowest product found", "definition": "The same equation's energy, to the lowest product of a separate search over sites and conformers, which a learned potential proposed and DFT relaxed. No path to that product was calculated. This case's series take this value. Its route or site, before it relaxed: at the grafted Al, with the molecule's proton passed on by an NH bonded to two Si. In it N100 is bonded to H176, Si64 and Si88; Al159 is bonded to N97, N174, C161, N144 and N152; N174 is bonded to H177, N175 and Al159; H176 is bonded to N100.", "eV": {"r²SCAN+rVV10": -1.54, "HSE06-D3(BJ)": -1.41, "rev-vdW-DF2": -1.47, "RPBE": -1.47}, "agreement": "The slab's 3 methods with dispersion agree on the sign, and span 0.13 eV, or 8% of r²SCAN+rVV10's value. RPBE, without dispersion, has the same sign as r²SCAN+rVV10."}, {"quantity": "reaction energy before anything leaves", "definition": "The energy of the path's end less that of the reactants apart.", "eV": {"r²SCAN+rVV10": -1.21, "HSE06-D3(BJ)": -1.12, "rev-vdW-DF2": -1.14, "RPBE": -0.83}, "agreement": "The slab's 3 methods with dispersion agree on the sign, and span 0.09 eV, or 7% of r²SCAN+rVV10's value. RPBE, without dispersion, has the same sign as r²SCAN+rVV10."}, {"quantity": "desorption energy of what leaves", "definition": "The energy of the products apart less that of the path's end. It includes the surface's relaxation afterwards, and no barrier to it was searched for.", "eV": {"r²SCAN+rVV10": 0.26, "HSE06-D3(BJ)": 0.25, "rev-vdW-DF2": 0.23, "RPBE": -0.15}, "agreement": "The slab's 3 methods with dispersion agree on the sign, and span 0.03 eV, or 12% of r²SCAN+rVV10's value. RPBE, without dispersion, has the opposite sign to r²SCAN+rVV10."}], "rate_constants": {"about": "log₁₀ of rates in s⁻¹ over one saddle at one site, by harmonic transition-state theory. Each takes its method's energies, and r²SCAN+rVV10's quantum vibrations of the atoms that the zero-point terms cover, with those under 50 cm⁻¹ raised to that. The spread is that of the methods with dispersion. It isn't the whole error, since tunnelling, other paths, anharmonic motion and the other atoms' entropy are left out. None is given where a barrier is too low for the theory, or from a molecule that the method binds by under 3kT. They haven't been checked against measurements, and aren't rates of growth or etching.", "tables": [{"of": "From the adsorbed complex over the saddle. The molecule can desorb instead, so this doesn't rank gases by how readily they react.", "rates": [{"celsius": 100, "log10_per_second": {"r²SCAN+rVV10": -6.5, "HSE06-D3(BJ)": -6.7, "rev-vdW-DF2": -6.0, "RPBE": null}, "spread_in_decades": 0.7}, {"celsius": 200, "log10_per_second": {"r²SCAN+rVV10": -2.4, "HSE06-D3(BJ)": -2.6, "rev-vdW-DF2": -2.0, "RPBE": null}, "spread_in_decades": 0.6}, {"celsius": 300, "log10_per_second": {"r²SCAN+rVV10": 0.2, "HSE06-D3(BJ)": 0.1, "rev-vdW-DF2": 0.6, "RPBE": null}, "spread_in_decades": 0.5}, {"celsius": 400, "log10_per_second": {"r²SCAN+rVV10": 2.1, "HSE06-D3(BJ)": 2.0, "rev-vdW-DF2": 2.4, "RPBE": null}, "spread_in_decades": 0.4}]}, {"of": "Backwards from the path's end over the saddle. The molecule can desorb instead, so this doesn't rank gases by how readily they react.", "rates": [{"celsius": 100, "log10_per_second": {"r²SCAN+rVV10": -15.6, "HSE06-D3(BJ)": -15.3, "rev-vdW-DF2": -15.0, "RPBE": null}, "spread_in_decades": 0.6}, {"celsius": 200, "log10_per_second": {"r²SCAN+rVV10": -9.7, "HSE06-D3(BJ)": -9.4, "rev-vdW-DF2": -9.1, "RPBE": null}, "spread_in_decades": 0.6}, {"celsius": 300, "log10_per_second": {"r²SCAN+rVV10": -5.8, "HSE06-D3(BJ)": -5.6, "rev-vdW-DF2": -5.4, "RPBE": null}, "spread_in_decades": 0.4}, {"celsius": 400, "log10_per_second": {"r²SCAN+rVV10": -3.1, "HSE06-D3(BJ)": -2.9, "rev-vdW-DF2": -2.7, "RPBE": null}, "spread_in_decades": 0.4}]}]}, "notes": ["HSE06-D3(BJ)'s exact exchange is on VASP's coarser grid (PRECFOCK = Fast). "], "states": {"about": "All of these are r²SCAN+rVV10's, unless a key names another method. An atom's number is its place in the cell, and a bonded neighbour is any atom within about 1.3 times the sum of the covalent radii, which at a saddle can be a mere contact. Energies count from the surface before the step, with any arriving gas far away. An imaginary wavenumber is from DFT's curvature along a direction that the optimiser's model gave, so its size is roughly a lower limit. Stiff vibrations are the harmonic ones above 1300 cm⁻¹, of the atoms around the reacting bonds alone. A slab's gap and edges are those of the whole thin slab at its k-points, surface states and underside included, so they aren't the material's own. Where a molecule has no bound empty level, its LUMO is a state of its box. The dipole is the whole cell's, and is positive where its positive end is on top. Bader's charges are from VASP's smooth valence density, in basins that critic2 found, and in tests lay up to 0.23 e from those of our DFT code (about 6% of Si's, and 10% of H's). ", "in_order": [{"state": "the surface before the step", "is": "a minimum", "lengths_Å": {"Al159–C161": 2.02}, "stiff_vibrations_per_cm": [1456, 2962, 3013], "bonded_neighbours_Å": {"Al159": "N97 1.90, N144 2.21, N152 2.30, C168 2.00, C161 2.02", "C161": "H166 1.10, H165 1.10, C160 1.53, Al159 2.02"}, "bader_charges_e": {"Al159": 2.35, "C161": -0.53}, "gap_eV": {"r²SCAN+rVV10": 3.91, "HSE06-D3(BJ)": 4.41}, "band_edges_from_the_vacuum_eV": {"r²SCAN+rVV10": {"highest_filled": -4.68, "lowest_empty": -0.77}, "HSE06-D3(BJ)": {"highest_filled": -5.27, "lowest_empty": -0.86}}, "dipole_e_Å": 0.39}, {"state": "the arriving gas", "is": "a molecule of N₂H₄", "lengths_Å": {"N174–H176": 1.02}, "stiff_vibrations_per_cm": [1319, 1669, 3424, 3526], "bonded_neighbours_Å": {"N174": "H177 1.01, H176 1.02, N175 1.43", "H176": "N174 1.02"}, "bader_charges_e": {"N174": -0.81, "H176": 0.4}, "homo_lumo_gap_eV": {"r²SCAN+rVV10": 5.76, "HSE06-D3(BJ)": 6.31}}, {"state": "the adsorbed complex", "is": "a minimum off the path, the lowest that was found with the gas whole, which may lie at another site", "energy_eV": -0.56, "lengths_Å": {"N174–H176": 1.02, "N174–H150": 2.15, "N175–H138": 2.39}, "stiff_vibrations_per_cm": [1335, 1445, 1645, 2934, 3017, 3391, 3479], "bonded_neighbours_Å": {"H138": "N135 1.02", "H150": "N144 1.03", "N174": "H176 1.02, H177 1.02, N175 1.44", "N175": "H178 1.02, H179 1.02, N174 1.44", "H176": "N174 1.02"}, "bader_charges_e": {"H138": 0.44, "H150": 0.48, "N174": -0.81, "N175": -0.82, "H176": 0.38, "sum over the atoms from the gas": 0.02}, "gap_eV": {"r²SCAN+rVV10": 3.6, "HSE06-D3(BJ)": 4.08}, "dipole_e_Å": 0.75}, {"state": "the path's start", "is": "a minimum", "energy_eV": 0.3, "lengths_Å": {"H176–C161": 2.65, "Al159–N174": 2.19, "N174–H176": 1.02, "Al159–C161": 2.13}, "other_bonds_since_the_reactants": "N152–Al159 parted"}, {"state": "the saddle", "is": "a saddle", "energy_eV": 0.93, "lengths_Å": {"H176–C161": 1.83, "Al159–N174": 2.01, "N174–H176": 1.08, "Al159–C161": 2.91}, "angles_deg": {"N174–H176–C161": 153, "Al159–C161–H176": 51, "H176–N174–Al159": 88, "C161–Al159–N174": 67}, "imaginary_wavenumber_per_cm": 220, "stiff_vibrations_per_cm": [1371, 1447, 1627, 2576, 2928, 2997, 3384], "bonded_neighbours_Å": {"Al159": "N97 1.87, N144 1.99, N174 2.01, C168 1.99", "C161": "H166 1.10, H165 1.10, C160 1.54", "N174": "H177 1.02, H176 1.08, N175 1.45, Al159 2.01", "H176": "N174 1.08"}, "bader_charges_e": {"Al159": 2.35, "C161": -0.38, "N174": -1.08, "H176": 0.5}, "gap_eV": {"r²SCAN+rVV10": 2.66, "HSE06-D3(BJ)": 3.04}, "dipole_e_Å": 0.39, "other_bonds_since_the_reactants": "N152–Al159 parted"}, {"state": "the path's end", "is": "a minimum", "energy_eV": -1.21, "lengths_Å": {"H176–C161": 1.1, "Al159–N174": 1.87, "N174–H176": 2.88, "Al159–C161": 5.03}, "stiff_vibrations_per_cm": [1383, 1412, 1493, 1499, 2998, 3064, 3085, 3498], "bonded_neighbours_Å": {"Al159": "N174 1.87, N97 1.90, N144 2.23, N152 2.27, C168 1.99", "C161": "H166 1.09, H165 1.09, H176 1.10, C160 1.52", "N174": "H177 1.01, N175 1.44, Al159 1.87", "H176": "C161 1.10"}, "bader_charges_e": {"Al159": 2.38, "C161": 0.12, "N174": -1.14, "H176": -0.08}, "gap_eV": {"r²SCAN+rVV10": 3.73, "HSE06-D3(BJ)": 4.31}, "dipole_e_Å": 0.31}, {"state": "the surface after the step", "is": "a minimum", "lengths_Å": {"Al159–N174": 1.87}, "stiff_vibrations_per_cm": [1412, 3475], "bonded_neighbours_Å": {"Al159": "N174 1.87, N97 1.89, N144 2.24, N152 2.26, C168 1.99", "N174": "H177 1.01, N175 1.45, Al159 1.87"}, "bader_charges_e": {"Al159": 2.39, "N174": -1.14}, "gap_eV": {"r²SCAN+rVV10": 3.65, "HSE06-D3(BJ)": 4.26}, "band_edges_from_the_vacuum_eV": {"r²SCAN+rVV10": {"highest_filled": -4.59, "lowest_empty": -0.94}, "HSE06-D3(BJ)": {"highest_filled": -5.27, "lowest_empty": -1.01}}, "dipole_e_Å": 0.27}, {"state": "the leaving gas", "is": "a molecule of C₂H₆", "lengths_Å": {"H176–C161": 1.09}, "stiff_vibrations_per_cm": [1402, 1494, 1497, 3024, 3090, 3094], "bonded_neighbours_Å": {"C161": "H166 1.09, H165 1.09, H176 1.09, C160 1.52", "H176": "C161 1.09"}, "bader_charges_e": {"C161": 0.13, "H176": -0.04}, "homo_lumo_gap_eV": {"r²SCAN+rVV10": 8.33, "HSE06-D3(BJ)": 8.74}}]}, "structures": {"about": "Positions in Å of the reacting groups and the atoms that hold them, with the vacuum along +z. The slab is periodic in its plane, so two bonded atoms may be printed a cell apart. The minima and saddles are r²SCAN+rVV10's.", "the path's start": "N97 6.41 -1.48 13.12; N144 4.25 -2.82 14.50; N152 6.75 1.53 14.42; Al159 5.85 -1.51 14.97; C160 7.87 -1.61 17.49; C161 7.32 -0.77 16.33; H162 7.09 -2.15 18.03; H163 8.61 -2.37 17.18; H164 8.40 -1.01 18.24; H165 8.18 -0.29 15.84; H166 6.78 0.06 16.81; C168 4.40 -0.40 15.87; N174 6.52 -3.48 15.63; N175 5.64 -4.22 16.51; H176 7.44 -3.40 16.05; H177 6.65 -4.08 14.81; H178 5.54 -3.68 17.36; H179 6.08 -5.11 16.74", "the saddle": "N97 6.42 -1.50 13.08; N144 4.20 -2.75 14.46; N152 6.81 1.41 14.45; Al159 5.76 -1.57 14.83; C160 8.64 -1.56 17.80; C161 7.82 -0.80 16.74; H162 8.00 -2.24 18.39; H163 9.41 -2.20 17.34; H164 9.15 -0.93 18.53; H165 8.50 -0.10 16.23; H166 7.08 -0.17 17.26; C168 4.65 -0.30 15.88; N174 6.51 -3.14 15.85; N175 5.57 -3.75 16.77; H176 7.22 -2.46 16.29; H177 6.91 -3.90 15.30; H178 5.25 -2.99 17.38; H179 6.09 -4.39 17.37", "the path's end": "N97 6.43 -1.40 13.02; N144 4.50 -2.75 14.46; N152 6.72 1.12 14.43; Al159 5.72 -0.90 14.71; C160 10.35 -1.51 17.43; C161 9.79 -0.10 17.57; H162 9.55 -2.25 17.55; H163 10.80 -1.67 16.45; H164 11.11 -1.71 18.19; H165 10.57 0.66 17.47; H166 9.31 0.05 18.54; C168 4.34 0.08 15.76; N174 6.78 -1.58 16.10; N175 6.58 -1.32 17.51; H176 9.03 0.08 16.80; H177 7.16 -2.52 16.05; H178 5.60 -1.13 17.69; H179 7.07 -0.47 17.75"}, "notes_on_the_results": {"doubts": ["The path's start lies 0.86 eV above the adsorbed complex. No path up to it was converged, so a higher saddle may lie there. Or a much easier way may start from that complex."]}, "run_times": ["search for the lowest product with the learned potential PET-MAD and D3(BJ), 2 runs (179 to 181 atoms): 552 to 852 s each on 16 vCPUs (AMD EPYC, Intel Xeon).", "first guesses at the step's saddles with the learned potential PET-MAD and D3(BJ), 2 runs (179 to 181 atoms): 726 to 832 s each on 16 vCPUs (AMD EPYC).", "relaxations with a learned potential, and not DFT, 3 runs (171 to 179 atoms): 42 to 56 s each on one shared H100.", "checks of the proposed structures with the learned potential PET-MAD and D3(BJ), 3 runs (179 to 181 atoms): 67 to 2,446 s each on 8 vCPUs (AMD EPYC).", "r²SCAN+rVV10 relaxation in VASP, with the learned potential PET-MAD choosing the steps (159 atoms): 1,488 s on 16 vCPUs (AMD EPYC).", "r²SCAN+rVV10 single point in VASP, after a rough start in RPBE, 19 runs (159 to 179 atoms): 282 to 4,437 s each on 32 vCPUs (AMD EPYC, Intel Xeon).", "r²SCAN+rVV10 relaxation of a molecule in VASP, with the learned potential PET-MAD choosing the steps, 5 runs (6 to 22 atoms): 84 to 2,821 s each on 8 vCPUs (AMD EPYC, Intel Xeon).", "r²SCAN+rVV10 single point of a molecule in VASP, after a rough start in RPBE, 4 runs (6 to 22 atoms): 118 to 206 s each on 8 vCPUs (AMD EPYC, Intel Xeon).", "r²SCAN+rVV10 relaxation in VASP, with the learned potential PET-MAD choosing the steps, 15 runs (171 to 179 atoms): 302 to 898 s each on 32 vCPUs (AMD EPYC, Intel Xeon).", "search for the step's paths with the learned potential PET-MAD and D3(BJ) (179 atoms): 16,274 s on 16 vCPUs (AMD EPYC).", "searches for saddles and their ends with a learned potential, and not DFT, 3 runs (179 atoms): 32 to 462 s each on one shared H100.", "turning groups about their bonds, with no energies: 5 s on 4 vCPUs (AMD EPYC).", "r²SCAN+rVV10 search for saddles and their ends in VASP, with the learned potential PET-MAD choosing the steps (179 atoms): 9,814 s on 32 vCPUs (Intel Xeon).", "rev-vdW-DF2 single point in VASP, after a rough start in RPBE, 6 runs (171 to 179 atoms): 230 to 338 s each on 16 vCPUs (AMD EPYC, Intel Xeon).", "RPBE single point in VASP, after a rough start in RPBE, 6 runs (171 to 179 atoms): 207 to 313 s each on 16 vCPUs (AMD EPYC, Intel Xeon).", "HSE06-D3(BJ) single point in VASP, after a rough start in RPBE, 6 runs (171 to 179 atoms): 484 to 777 s each on 32 vCPUs (AMD EPYC, Intel Xeon).", "rev-vdW-DF2 single point of a molecule in VASP, after a rough start in RPBE, 2 runs (6 to 8 atoms): 32 to 43 s each on 8 vCPUs (AMD EPYC).", "RPBE single point of a molecule in VASP, after a rough start in RPBE, 2 runs (6 to 8 atoms): 18 to 24 s each on 8 vCPUs (AMD EPYC).", "HSE06-D3(BJ) single point of a molecule in VASP, after a rough start in RPBE, 2 runs (6 to 8 atoms): 35 to 36 s each on 8 vCPUs (AMD EPYC).", "r²SCAN+rVV10 force constants by finite differences in VASP, 5 runs (171 to 179 atoms): 4,662 to 9,823 s each on 32 vCPUs (AMD EPYC, Intel Xeon).", "r²SCAN+rVV10 force constants by finite differences in VASP, 2 runs (6 to 8 atoms): 579 to 873 s each on 8 vCPUs (AMD EPYC)."]}